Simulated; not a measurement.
{"formula": "Cd2SiO4", "space_group": "Fddd", "property": "the elastic constants, and the bulk, shear and Young's moduli, in HSE06", "method": {"name": "small strains in HSE06, starting from the crystal as relaxed in HSE06", "program": "dft", "run_in": "HSE06", "as_run": ["The DFT code strained the relaxed crystal in HSE06. Its stresses are corrected for a coarse k-mesh by runs of r²SCAN."], "by_quantity": ["bulk modulus: HSE06, Hill's mean"], "in_general": "The crystal is relaxed in HSE06, with D3 dispersion if its ground state is in HSE06+D3 or has layers, chains or molecules, and strained slightly along each independent direction, in its magnetic order. Each cell's atoms are relaxed on a coarse k-mesh, and r²SCAN's change of stress on a fine one corrects for that, except in magnetic, correlated or nearly gapless insulators. The moduli are Hill's means at 0 K. The DFT code relaxes the crystal and each strained cell's atoms, and gives the stresses. Our own scripts combine them and fit the constants."}, "notes": ["The DFT code strained the relaxed crystal in HSE06. Its stresses are corrected for a coarse k-mesh by runs of r²SCAN."], "structure": {"origin_choice": 2, "cell": {"a": 6.049, "b": 9.883, "c": 11.807}, "sites": [["Cd", "16f", 0.125, 0.4387, 0.125], ["Si", "8a", 0.125, 0.125, 0.125], ["O", "32h", 0.0298, 0.2717, 0.449]], "relaxed_in": "HSE06", "starting_structure": "a calculated one from the Materials Project"}, "values": {"bulk_modulus_in_HSE06_in_GPa": 123, "shear_modulus_in_HSE06_in_GPa": 45, "Young's_modulus_in_HSE06_in_GPa": 119}, "notes_on_the_results": {"notes": ["Elastic constants in GPa (atoms relaxed under strains of about 1%, x along a and y in the plane of a and b): C₁₁ = 178, C₁₂ = 59.1, C₁₃ = 135, C₂₂ = 164, C₂₃ = 82.1, C₃₃ = 285, C₄₄ = 25.3, C₅₅ = 56.0, C₆₆ = 40.3.", "A polycrystal, by Hill's mean: bulk modulus 123 GPa, shear modulus 44.6 GPa, Young's modulus 119 GPa, Poisson's ratio 0.34.", "Held at HSE06's lattice and not its own, and with its atoms relaxed, r²SCAN gives a bulk modulus of 125 GPa and a shear modulus of 44.7 GPa."]}, "run_times": {"this_calculation": ["r²SCAN relaxation in a fixed cell for the elastic constants, 7 runs (14 atoms, 5×5×5 k-mesh): from 6 s (4 steps) to 17 s (5 steps) on 16 vCPUs, summing to 62 s.", "HSE06 relaxation in a fixed cell for the elastic constants, 6 runs (14 atoms, 32 k-points): from 13 s (4 steps) to 40 s (3 steps) on 16 vCPUs, summing to 2.2 min.", "r²SCAN single point for the elastic constants, 12 runs (14 atoms): from 4 s (32 k-points) to 13 s (5×5×5 k-mesh) on 4 vCPUs, summing to 99 s.", "Together these used 58 vCPU-minutes."]}}